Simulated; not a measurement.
{"formula": "Ru2TiSn", "space_group": "Fm-3m", "property": "relaxed structure and ground state", "method": {"name": "BEEF-vdW", "program": "VASP 6.6.1", "in_general": "The crystal is relaxed with density functional theory in VASP, a plane-wave PAW code, using BEEF-vdW, a nonlocal van der Waals functional that was trained on molecules, solids and surfaces, with spin. DFT starts from a learned potential's guess (PET-MAD or PET-OMat) where that lies near the starting structure, and from the starting structure too where the guess goes far. A few collinear magnetic orders are tried wherever a moment survives, and the relaxation keeps the starting symmetry unless such an order lowers it. All this is at 0 K, for perfectly ordered crystals, without zero-point energy, spin–orbit coupling or a Hubbard U. VASP gives the energies, forces and stresses, and our own optimiser moves the atoms and the cell, with the stress corrected for the finite cutoff."}, "structure": {"cell": {"a": 6.309}, "sites": [["Ru", "8c", 0.25, 0.25, 0.25], ["Ti", "4a", 0, 0, 0], ["Sn", "4b", 0.5, 0.5, 0.5]], "relaxed_in": "BEEF-vdW", "starting_structure": "a calculated one from the Materials Cloud three-dimensional crystals database, as copied in the data set Massive Atomic Diversity", "before_relaxation": {"space_group": "Fm-3m", "cell": {"a": 6.216}, "sites": [["Ru", "8c", 0.25, 0.25, 0.25], ["Ti", "4a", 0, 0, 0], ["Sn", "4b", 0.5, 0.5, 0.5]]}}, "values": {"volume_Å3_per_atom": 15.7, "density_g_per_cm3": 9.75, "formation_energy_eV_per_atom": -0.569, "band_gap_eV": 0.0, "magnetic_order": "none"}, "notes_on_the_results": {"notes": ["Relaxed Ru₂TiSn: space group Fm-3m, 4 atoms in the primitive cell, 15.70 Å³ per atom, 9.75 g/cm³", "Neighbours: Ru has 4 Ti at 2.73 Å, 4 Sn at 2.73 Å and 6 Ru at 3.15 Å. Ti has 8 Ru at 2.73 Å and 6 Sn at 3.15 Å. Sn has 8 Ru at 2.73 Å and 6 Ti at 3.15 Å.", "Formation energy: −0.569 eV per atom, from hcp Ru (space group P6_3/mmc), hcp Ti (space group P6_3/mmc) and grey Sn (space group Fd-3m).", "Magnetism: no moments. No lower state came from starting with parallel spins.", "Band gap (BEEF-vdW): none, or under 0.05 eV, as the valence and conduction bands touch or nearly do. They are at most 0.01 eV apart, and the search goes no further. The density of states at the Fermi level, averaged over about 0.1 eV, is 0.03 per eV per atom."]}, "run_times": {"this_calculation": ["VASP, BEEF-vdW single point, 3 runs (4 atoms, light settings): from 23 s (7×7×7 k-mesh) to 35 s (7×7×7 k-mesh, spin-polarised) on 16 vCPUs, summing to 91 s.", "The learned potential PET-OMat, finite-difference Hessian to precondition DFT's relaxation, 2 runs (4 atoms): 7 s each on 4 vCPUs (Intel Xeon).", "VASP, BEEF-vdW relaxation, 2 runs (4 atoms, 3 steps): 2.7 min (12×12×12 k-mesh) and 4.5 min (7×7×7 k-mesh) on 16 vCPUs (AMD EPYC).", "VASP, BEEF-vdW single point with band energies (4 atoms, 9×9×9 k-mesh, bands at 260 k-points): 2.3 min on 16 vCPUs (AMD EPYC).", "Together these used 2.9 vCPU-hours."]}}